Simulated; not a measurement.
{"formula": "Ca3Ga2Si3", "space_group": "Cmcm", "property": "Bader charges", "method": {"name": "r²SCAN, with Bader's analysis of the density", "program": "our DFT code", "known_error": "In our tests on over 100 crystals, our DFT code's and VASP's mean charges of an element differed by 0.01 e in the median, and by about 0.3 e at most, in perchlorates, where our DFT code's match a calculation with all the electrons."}, "notes": ["Sites are numbered by element in the order of the structure's list, and are given only where an element's atoms differ by 0.05 e or more.", "A Bader charge is not an oxidation state: in a salt it's usually smaller, and in an alloy it also counts how the atoms share the space.", "Our own script averages the atoms' charges, and gives any maximum of the density on a bond between two like atoms of a non-metal or metalloid to those atoms.", "Electrons between the atoms, as in an electride, count as an atom's unless the density has a maximum there."], "values": {"mean_charges_e": {"Ca": 1.36, "Ga": -0.61, "Si": -0.95}, "charges_of_unlike_sites_e": {"Si1": -1.26, "Si2": -0.79}, "mean_basin_volumes_Å3": {"Ca": 14.6, "Ga": 24.0, "Si": 28.2}}, "structure": {"cell": {"a": 4.188, "b": 11.184, "c": 15.083}, "sites": [["Ca", "4c", 0, 0.045, 0.25], ["Ca", "8f", 0, 0.345, 0.1008], ["Ga", "8f", 0, 0.37, 0.6205], ["Si", "4c", 0, 0.766, 0.25], ["Si", "8f", 0, 0.0813, 0.0471]], "relaxed_in": "r²SCAN", "starting_structure": "a calculated one from the Alexandria database"}, "ground_state": {"method": "r²SCAN", "program": "our DFT code", "energy_above_hull_meV_per_atom": 81, "magnetic_order": "none"}, "run_times": {"this_property": ["Our DFT code, r²SCAN single point with Bader charges (16 atoms, 288 k-points): 16 s on 16 vCPUs (Intel Xeon)."]}}